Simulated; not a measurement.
{"formula": "MgV2O6", "space_group": "P2_1", "property": "orbital make-up of the electronic states", "method": {"name": "r²SCAN, with Löwdin's projections of the states", "program": "our DFT code", "known_error": "In our tests on 61 crystals, our DFT code and VASP agreed within 0.05 eV on a centre and 1 point on a share nine times in ten, but another choice of orbitals often changes a share by 10 to 60% of itself, and typically moves a centre by 0.1 eV, or by 0.3 for an early metal's d and 0.7 for a metal's p."}, "notes": ["Our DFT code projects the states on free atoms' orbitals, made orthogonal by Löwdin's method, and our own script averages over energy, so counts and shares are approximate.", "A shell's centre is the mean energy of the middle 80% of its filled states, over all its element's atoms, and its marks are the means around their 10% and 90% points. Its count includes its share of the bonds, so a formally empty shell has one too.", "What a shell has below the lowest energy that is counted, as in the 2s bands of N, O and F, is left out, so its count can be short.", "Energies are from the valence-band top, and states are counted down to −12 eV. A shell may have gaps between its marks, so its centre is a mean and needn't be a level. Weight in a distant band can pull a mark far out, and the centre too.", "The shares of the highest filled and the lowest empty state are means over any states that are degenerate with them. Those within 0.3 eV can differ, since a flatter band nearby can outweigh that state.", "The rest of the states lies in shells that aren't named, such as most elements' outer s, or in no orbital, as between the atoms. Most metals' empty p shells aren't projected on, so their neighbours' counts and shares take in part of that weight.", "The remaining notes are on the crystal's structure and ground state.", "The gap in r²SCAN is typically 20 to 30% too narrow, by our tests."], "caution": "The crystal's structure or ground state is in some doubt; see the notes after the results.", "structure": {"cell": {"a": 5.174, "b": 4.74, "c": 8.212, "beta": 90.34}, "sites": [["Mg", "2a", 0.2333, 0, 0.2476], ["V", "2a", 0.2543, 0.6268, 0.9421], ["V", "2a", 0.2533, 0.5371, 0.4819], ["O", "2a", -0.003, 0.356, 0.5707], ["O", "2a", 0.0032, 0.3756, 0.939], ["O", "2a", 0.245, 0.7455, 0.7589], ["O", "2a", 0.2532, 0.4152, 0.2949], ["O", "2a", 0.4742, 0.8943, 0.0649], ["O", "2a", 0.4791, 0.8715, 0.4296]], "relaxed_in": "r²SCAN", "starting_structure": "a calculated one from the Materials Project"}, "values": {"filled_shells": {"V 3d": {"electrons_per_atom": 2.9, "centre_eV": -4.02, "lower_mark_eV": -5.4, "upper_mark_eV": -2.1}, "O 2p": {"electrons_per_atom": 4.8, "centre_eV": -3.05, "lower_mark_eV": -5.1, "upper_mark_eV": -1.1}}, "shares_within_0.3_eV_of_the_valence_band_top_percent": {"O 2p": 98, "V 3d": 2, "the rest": 1}, "shares_within_0.3_eV_of_the_conduction_band_bottom_percent": {"V 3d": 78, "O 2p": 20, "the rest": 3}, "shares_of_the_highest_filled_state_percent": {"O 2p": 98, "V 3d": 1, "the rest": 1}, "shares_of_the_lowest_empty_state_percent": {"V 3d": 79, "O 2p": 19, "the rest": 1}}, "ground_state": {"method": "r²SCAN", "program": "our DFT code", "energy_above_hull_meV_per_atom": 111, "magnetic_order": "none"}, "notes_on_the_results": {"notes": ["The remaining notes are on the crystal's structure and ground state.", "The crystal lies 111 meV per atom above another structure of this formula, one built by analogy with a form of NiV₂O₆, in space group C2/c.", "Another structure of this formula, a measured one (COD 1522587) in space group C2/m, lies 98 meV per atom below the crystal."]}, "run_times": {"this_property": ["Our DFT code, r²SCAN single point with density of states (18 atoms, 90 k-points, 924-point k-mesh for the density of states): 50 s on 16 vCPUs (AMD EPYC)."]}}